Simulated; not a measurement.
{"formula": "Li4HfS4", "space_group": "C2/m", "property": "refractive index and optical absorption", "method": {"name": "r²SCAN by independent particles, moved to HSE06's gap, without excitons, local fields, phonons or spin–orbit coupling", "program": "dft", "known_error": "In our tests on 54 crystals with direct gaps over 1.2 eV, it missed the refractive index measured below the gap by 3% on average, while Abbe numbers were about a quarter too high, and absorption near the edge was often only half the measured."}, "notes": ["The onsets share the error of HSE06's gap. In our tests on 150 semiconductors to which it gave 1 to 4 eV, HSE06 missed the measured gap by 0.3 eV on average, and was up to about 1 eV too narrow in ionic ones.", "Coordinates of k are in the reciprocal axes of the conventional cell.", "The remaining notes are on the crystal's structure and ground state.", "The gap in r²SCAN is typically 20 to 30% too narrow, by our tests."], "structure": {"cell": {"a": 12.432, "b": 3.709, "c": 9.191, "beta": 125.97}, "sites": [["Li", "4i", 0.2073, 0, 0.8165], ["Li", "4i", 0.3495, 0, 0.6226], ["Hf", "2a", 0, 0, 0], ["S", "4i", 0.229, 0, 0.2976], ["S", "4i", 0.424, 0, 0.116]], "relaxed_in": "r²SCAN", "starting_structure": "a calculated one from the Alexandria database"}, "values": {"refractive_index_at_long_wavelengths": 2.23, "electronic_permittivity": 4.95, "refractive_index_at_589_nm": 2.38, "refractive_index_at_589_nm_by_polarisation": {"at 15° from c": 2.29, "at 51° from a": 2.35, "along b": 2.5}, "birefringence_at_long_wavelengths": 0.116, "birefringence_at_589_nm": 0.206, "abbe_number": null, "onset_of_direct_absorption_at_1_per_μm_eV": 2.37, "onset_above_band_gap_eV": 0.05, "onset_of_direct_absorption_at_10_per_μm_eV": 3.66, "direct_absorption_at_589_nm_per_μm": 0, "efficiency_of_an_ideal_solar_cell_0.5_μm_thick_by_direct_absorption_percent": 14.4}, "ground_state": {"method": "r²SCAN", "program": "dft", "energy_above_hull_meV_per_atom": 42, "magnetic_order": "none"}, "notes_on_the_results": {"notes": ["Every transition is moved up by 0.55 eV, which makes the least direct gap 2.32 eV, as in HSE06. That is also its band gap.", "The transition across r²SCAN's least direct gap, at the zone-boundary point k = (1, 0, −0.5), is weak: its Kane energy 2|p|²/m is 0.51 eV, as a mean over polarisations. The first transition at that point whose mean Kane energy is 1 eV or more lies 1.36 eV higher.", "Some polarisation reaches 1 per μm at 2.32 eV, and at 3.98 eV all of them do, a spread of 1.66 eV. The first polarisation lies along b and the last at 57° from c, 90° apart.", "Up to 9 eV, the mean ε₂, smoothed by 0.1 eV, has peaks of 0.80 at 2.9 eV, 7.2 at 4.5 eV, 4.6 at 5.3 eV and 7.2 at 8.0 eV.", "The mean index rises by 0.1650 from 656 to 486 nm, for an Abbe number of 8.4, which doesn't count, since the crystal absorbs at or near those wavelengths.", "Sunlight (AM1.5G) offers 8.7 mA/cm² above the band gap of 2.32 eV, of which a film 500 nm thick on a mirror, with no reflection at its front, absorbs 7.7. With only the radiative loss of a perfect absorber with that gap, a film's efficiency would be 14.4%."]}, "run_times": {"this_property": ["HSE06 single point with band energies (9 atoms, 60 k-points, bands at 2 k-points): 14 s on 16 vCPUs (Intel Xeon).", "r²SCAN single point with independent-particle optics (9 atoms, 108 k-points, 70 bands, k·p interpolation between the k-points): 56 s on 4 vCPUs (Intel Xeon).", "r²SCAN single point with independent-particle optics (9 atoms, 108 k-points, 1 k-point for the optics, 20 empty bands): 16 s on 4 vCPUs (Intel Xeon).", "Together these used 8.5 vCPU-minutes."]}}